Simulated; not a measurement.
{"series": "Metals at charge +2 in densified amorphous SiO₂", "what_changes": "the metal", "about": "These values are gathered from the members' own records, and the series may have further members that aren't given here. A pair of members is compared in the methods that have both. The methods disagree on it if two put it in opposite orders, each by more than any stated margin, and it's otherwise too close to tell if one is within that margin. Signs are counted likewise. A percentage is null where the mean size is within the margin. Agreement between methods doesn't show that they're right.", "quantities": [{"quantity": "the barrier to moving 10 Å from the lowest site, in eV", "methods_and_checks": ["Plane-wave PAW DFT, at Γ, as means over one to four periodic amorphous cells. The cells were quenched by a learned potential, or built by bond switching with an assumed chemistry and annealed by one, and then relaxed by DFT. r²SCAN found the structures. The other methods are single points at its lowest sites and its one or two highest tops, and may themselves prefer others. DD-PBE0 is PBE0 with 1/ε∞ of exact exchange. The guest is one added atom, and a charge is the whole cell's. The barriers missed their check, as singly charged ions' barriers in SiO₂ and As₂Se₃ were about a quarter too low, and most other films and charges are unchecked. Cells scatter by about 20%, and barriers over 2.8 eV are usually too high, as lower chains are missed."], "members": [{"member": "Mg", "r²SCAN": 1.28, "r²SCAN+rVV10": 1.28, "PBEsol": 1.23, "HSE06": 1.25, "DD-PBE0": 1.3}, {"member": "Ca", "r²SCAN": 1.72, "r²SCAN+rVV10": 1.74, "PBEsol": 1.63, "HSE06": 1.68, "DD-PBE0": 1.66}, {"member": "Ti", "r²SCAN": 1.58, "r²SCAN+rVV10": 1.6, "HSE06": 1.52, "DD-PBE0": 1.52}, {"member": "V", "note": "Some have doubts on their state or path.", "r²SCAN": 1.62, "r²SCAN+rVV10": 1.63, "PBEsol": 1.65, "HSE06": 1.53, "DD-PBE0": 1.58}, {"member": "Mn", "r²SCAN": 1.2, "PBEsol": 1.12}, {"member": "Sr", "r²SCAN": 2.15, "r²SCAN+rVV10": 2.15, "PBEsol": 1.93, "HSE06": 2.12, "DD-PBE0": 2.07}, {"member": "Zr", "r²SCAN": 3.55, "r²SCAN+rVV10": 3.52, "PBEsol": 3.35, "HSE06": 3.58, "DD-PBE0": 3.65}, {"member": "Ba", "note": "Some have doubts on their state or path.", "r²SCAN": 3.02, "r²SCAN+rVV10": 3.0, "PBEsol": 2.62, "HSE06": 2.97, "DD-PBE0": 2.97}, {"member": "Hf", "note": "Some have doubts on their state or path.", "r²SCAN+rVV10": 3.74, "PBEsol": 3.51, "HSE06": 3.86, "DD-PBE0": 4.02}]}]}